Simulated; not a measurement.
{"formula": "Sc3ZrCo2", "space_group": "Pmc2_1", "property": "relaxed structure and formation energy", "method": {"name": "r²SCAN", "program": "dft", "known_error": "On alloys and other crystals with few anions or none in our tests, it missed measured formation enthalpies by 0.05 eV per atom and volumes by 1.5% on average. Its competing phases and elements may have used any of our builds. Put on one zero, their energies agreed within 0.13 meV per atom in nine of ten, but about one magnetic run in fifty ended in another state."}, "notes": ["A learned potential took the relaxation's first steps, and DFT finished it. No distortion of lower symmetry was looked for, except any that an order of spins or orbitals brings, so the crystal may be unstable against one.", "The hull is built from a list of measured and predicted phases of these elements, in the same method. Most of those were relaxed by a learned potential and then loosely by DFT, which in a few left the potential's cell as it was.", "In our tests the cohesive energies of 22 transition metals missed by 0.4 eV per atom on average, and a compound carries its elements' errors in proportion.", "The states at the Fermi level are averaged over about 0.1 eV.", "A label such as Sc1 counts that element's sites, in the structure's order.", "The formation energy is relative to hcp Sc (ferromagnetic in r²SCAN, unlike the real metal; the moments lower that metal by about 40 meV per Sc atom), ω-Zr (lower in r²SCAN than its usual form) and ferromagnetic fcc Co (lower in r²SCAN than its usual form).", "Our list of phases has no other structure of this formula, so none was compared.", "r²SCAN puts the magnetic metals Cr, Fe and Co too low in energy beside many of their compounds, so one that has been made can seem unstable, most of all where that element is among its competing phases. In our tests, the formation energies of CoSb, Co₂P, Zr₂Co, HfCo₂, FeGe, FeSi and Cr₃Si lay about 0.1 to 0.2 eV per atom above measured ones, but those of Pt's alloys with Cr or Fe (CrPt₃, FePt, FePt₃ and Fe₃Pt) lay about as far below."], "structure": {"cell": {"a": 4.428, "b": 7.872, "c": 6.283}, "sites": [["Sc", "2a", 0, 0.0855, 0], ["Sc", "2a", 0, 0.3307, 0.377], ["Sc", "2b", 0.5, 0.1639, 0.6621], ["Zr", "2b", 0.5, 0.4199, 0.0362], ["Co", "2a", 0, 0.3459, 0.7899], ["Co", "2b", 0.5, 0.1667, 0.2481]], "relaxed_in": "r²SCAN", "before_relaxation": {"source": "a calculated one from the Alexandria database", "space_group": "Pmc2_1", "cell": {"a": 4.359, "b": 7.967, "c": 6.364}, "sites": [["Sc", "2a", 0, 0.0846, 0], ["Sc", "2a", 0, 0.3279, 0.3739], ["Sc", "2b", 0.5, 0.1669, 0.6611], ["Zr", "2b", 0.5, 0.4206, 0.0321], ["Co", "2a", 0, 0.3491, 0.7832], ["Co", "2b", 0.5, 0.1615, 0.2503]]}}, "values": {"formation_energy_eV_per_atom": -0.118, "energy_above_hull_meV_per_atom": 112, "cohesive_energy_eV_per_atom": 4.66, "band_gap_eV": 0.0, "states_at_fermi_level_per_eV_per_atom": 0.92, "unenhanced_sommerfeld_coefficient_mJ_per_K2_per_mol_of_atoms": 2.17, "density_g_per_cm3": 5.22, "volume_Å3_per_atom": 18.25, "magnetic_order": "none", "dimensions_of_bonding": 3, "is_polar": true, "nearest_neighbours_Å": {"Zr–Co": 2.4, "Sc–Co": 2.44}, "neighbours": {"Sc1": "3 Co (1 at 2.44 and 2 at 2.78 Å), 8 Sc at 3.06 to 3.42 Å and 2 Zr at 3.45 Å [2 more Co at 3.37 Å]", "Sc2": "4 Co (2 at 2.60 and 2 at 2.69 Å), 4 Sc (1 at 3.06, 2 at 3.14 and 1 at 3.37 Å) and 4 Zr (2 at 3.12 and 2 at 3.16 Å)", "Sc3": "4 Co (1 at 2.60, 1 at 2.66 and 2 at 2.76 Å), 2 Zr at 3.10 and 3.37 Å and 6 Sc (4 at 3.13 and 2 at 3.14 Å)", "Zr": "5 Co (1 at 2.40, 2 at 2.76 and 2 at 3.29 Å), 8 Sc at 3.10 to 3.45 Å and 2 Zr at 3.39 Å", "Co1": "5 Sc (1 at 2.44, 2 at 2.60 and 2 at 2.76 Å) and 4 Zr (2 at 2.76 and 2 at 3.29 Å)", "Co2": "1 Zr at 2.40 Å and 6 Sc at 2.60 to 2.78 Å"}, "shortest_distances_of_other_pairs_Å": {"Co–Co": 3.9}, "lowest_mixture_of_other_formulas": [{"formula": "ScZrCo2", "space_group": "Fm-3m", "share_of_atoms": 0.667, "formation_energy_eV_per_atom": -0.344, "structure_is_from": "the Materials Project"}, {"formula": "Sc", "share_of_atoms": 0.333}], "energy_above_that_mixture_meV_per_atom": 112}, "notes_on_the_results": {"notes": ["The relaxed crystal is itself among the listed phases, one from Alexandria.", "No lower state came from starting with parallel or opposed spins."]}, "run_times": {"relaxation_and_ground_state": ["The learned potential PET-OMat, first guess at the structure, which DFT may not use (12 atoms): 13 s on 4 vCPUs (AMD EPYC).", "r²SCAN single point, 11 runs (12 atoms): from 23 s (144 k-points, light settings) to 68 s (144 k-points, spin-polarised, light settings) on 4 vCPUs (AMD EPYC), summing to 9.9 min.", "r²SCAN single point, 3 runs (12 atoms): from 19 s (420 k-points) to 24 s (144 k-points, spin-polarised, light settings) on 16 vCPUs (AMD EPYC), summing to 67 s.", "r²SCAN relaxation (12 atoms, 168 k-points, 6 steps): 14 s on 16 vCPUs (AMD EPYC).", "r²SCAN single point with band energies (12 atoms, 200 k-points, bands at 198 k-points): 22 s on 16 vCPUs (AMD EPYC).", "Together these used 68 vCPU-minutes."]}}